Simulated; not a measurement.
{"title": "A matched pair for the selective deposition of HfO₂: Hf(MeCp)₂Me(OMe), with SiMe₂(NMe₂)₂ as the inhibitor, on Ru(0001) and on HfO₂", "precursor": "Hf(MeCp)₂Me(OMe) [methoxo(methyl)bis(methylcyclopentadienyl)hafnium]", "inhibitor": "SiMe₂(NMe₂)₂ [bis(dimethylamino)dimethylsilane]", "co-reactant": "H₂O [water]", "series": ["Selective deposition: each precursor, after SiMe₂(NMe₂)₂ [bis(dimethylamino)dimethylsilane], on two surfaces. The first is bare Ru(0001), and the second is amorphous HfO₂ with 6.7 OH per nm²", "Selective deposition: Hf(MeCp)₂Me(OMe) [methoxo(methyl)bis(methylcyclopentadienyl)hafnium], after each inhibitor, on two surfaces. The first is bare Ru(0001), and the second is amorphous HfO₂ with 6.7 OH per nm²"], "method": "Plane-wave PAW DFT, on periodic slabs. Learned potentials quenched any glass and proposed the poses and paths, and r²SCAN+rVV10 refined the lowest, so it gives the structures, bond lengths and charges. The other functionals' energies are single points on those structures, with hybrids only where the slab has a gap. A lower pose or path may exist, and only a few sorts of first reaction were searched. On a layer those were up to three sorts at what is left of the surface, and one attack on the inhibitor.", "known_errors": "Such calculations failed our test of whether they predict a measured selectivity. A kinetic rule, which we fixed beforehand, turned their energies into a call of growth on one surface, on the other, or with no selectivity. It was right for 22 of 50 published cases (44%), where always saying “no selectivity” is right for 25. Of the 25 selective cases it got 6 and had 3 backwards, and it called 9 of the other 25 selective. Where all the functionals agreed it was right for 19 of 38. On 24 further cases it got 11, as does that same guess. This tests the slabs, the energies and that rule together, and says nothing of any one energy's accuracy. The simpler comparisons of rates that are given here weren't tested themselves, and neither they nor the methods' agreement should be read as a forecast of whether or where a film grows. Each surface is one small, ideal patch, which is taken to stay as it is. A rate is that of the most reactive site that was found, however scarce, so a face with few such sites can seem as reactive as one with many. Steps, grain boundaries, dirt, later reactions, the precursor's decomposition in the gas and the growth of nuclei are left out, so a ratio of first steps' rates isn't a film's selectivity. This method's transition states missed our check against measurements: r²SCAN+rVV10 put 18 of 19, mostly of small molecules on silicon and metals, lower against the gas than experiments do, and was off by 0.38 eV on average (76% of their mean size, or 3.7 decades in a rate at 250 °C), and rev-vdW-DF2 by 0.30 eV (59%). A second check judged r²SCAN+rVV10's mean errors by pass marks that we fixed beforehand. Its measurements are mostly of small molecules, and its desorptions mostly of weakly bound ones, near 200 K. The 55 free-energy barriers to desorption from metals were 22% off, mostly too high, which passes, but is no better than guessing one value for all (rev-vdW-DF2 was 30% off, mostly too low, and misses). Without Au and Ag r²SCAN+rVV10's error is 32%, which would miss. The 31 on bare oxides and graphite were 18% off, which passes (rev-vdW-DF2 was 29% off, and misses). The 20 prefactors of desorption were 1.5 decades off, mostly too high, which only just passes, but is no better than guessing one value for all. The 16 free-energy barriers to a first reaction on metals were 26% off, mostly too low, which misses (rev-vdW-DF2 was 26% off, mostly too low, and misses). The 14 free-energy barriers to a layer's decomposition on metals were 51% off, mostly too high, which misses, and is no better than guessing one value for all (rev-vdW-DF2 was 50% off, and misses). The worst was four times too high, in a perfect layer that left its fragments no free site, and 3 more layers gave no value. The 10 chances that a precursor reacts at a collision were 4.2 decades off, too high in 8, which misses, and is no better than guessing one value for all (rev-vdW-DF2 was 4.0 decades off, too high in 8, and misses). About half of those references are our estimates from the dose that saturates a face, whereas the calculation is for its best site. The 12 chances that H₂ or CH₄ reacts at a collision with a metal were 1.6 decades off, too high in 12, which passes (rev-vdW-DF2 was 1.0 decades off, too high in 10, and passes). The 43 full layers' densities were 27% off, which misses. On metals the outcome was right for 42 of 43 molecules that react on heating, and 18 of 27 that leave whole, which misses. Another 5 of its slowest cases hadn't ended. No rate was checked for a precursor of Mo, Ru or Hf, on a native oxide, or for any precursor on a layer.", "definitions": "Energies are electronic ones, in eV, with no zero-point term. A binding energy, a top and a reaction energy count from the surface and the molecule apart, and are negative where they lie lower. A reaction's top is its highest saddle, or what stands in for one, and its products may lie higher still. Its barrier is that top above the whole molecule's bound state, as it's given. No barrier was searched between that state and the gas or a path's start, so the desorption barrier is taken as the binding's size. A reaction's values are those of the site where its path was followed, and its product may lie lower at another. A table of the fastest reaction's rates takes each method's own fastest at each temperature. But on a layer each reaction's way in from the gas was followed too, and gives the top where it's the harder step. A layer's loss counts from the intact layer, with any co-reactant apart. It's that of one of the better-held molecules, so a weaker one may go sooner, and the last ones later. A method that has no value for it is given r²SCAN+rVV10's in the fates. Those and the uptakes are a freshly dosed layer's, before any co-reactant. A star marks what is bound to the surface, and ·H a molecule or ligand that has taken up a hydrogen.", "rates": {"about": "Rates are by transition-state theory, from each named method's energies on r²SCAN+rVV10's structures, with a value for each temperature. The spread is the range of the methods' logarithms. rev-vdW-DF2 and optB88-vdW are close kin, so their agreement shows little. Gases are ideal, with their translation, rigid rotation, symmetry number and spin. Calculated vibrations are r²SCAN+rVV10's harmonic ones, of the whole molecule and of the surface's light atoms that it engages. A small imaginary one counts as real, and any under 50 cm⁻¹ is raised to that. Estimated vibrations come from a rule of ours, which turns a gas's rigid motions into soft vibrations and is fitted to calculated ones, so their prefactors are only typical ones. On 919 calculated states, most of them outside that fit, it misses the free energy's thermal part by 12% on average (about 13-fold in a rate at 280 °C), and by far more with bulky ligands, so it's shifted to match a like calculated state where there is one. For a bulky precursor that is bonded or reacting on an insulator's layer, that shift instead comes from fits of ours to how tightly its structure is held, made on about 4,000 calculated states. With each face left out in turn, they miss those states' thermal part by 5% on average (about threefold in a rate at 250 °C). They're less sure in the most crowded states, and at a top that is no saddle. On a conductor's layer the same fits are used, and are less sure, since they were made on insulators. They're corrected there by half of their mean miss on the clean face, for that precursor or else for others. Every site is taken to cover 0.2 nm², to match the calculated one, to ignore its neighbours and to trap each molecule that strikes it while it's empty. Desorption follows from that by detailed balance. “At once” marks a constant over kT/h, about 10¹³ s⁻¹, where this theory fails and no spread is given. A reaction's rate is how fast an unreacted site is converted for good, if that were its only reaction. A product can fall back until its by-product leaves, or until a further step uses it up, which is assumed to take a second. Only the time that a site spends unreacted is counted, so a rate can exceed that step's. A layer's group that leaves as a molecule counts as lost only once it's in the gas. An H atom that splits off an arriving molecule on a metal is assumed not to return. The rate includes the wait for a molecule, so it can't exceed the collisions, and methods that all reach that limit may still differ on the barrier. Tunnelling, other conformers and a weakly bound molecule's free gliding are left out, so the spread isn't the whole error. These are single steps on an ideal face, and not rates of growth.", "celsius": [150, 250, 350], "pressures_Pa": {"precursor": 10, "inhibitor": 100, "co-reactant": 100}}, "surfaces": {"Ru(0001)": {"is": "bare Ru(0001)", "work_function_eV": {"r²SCAN+rVV10": 5.15}}, "HfO₂": {"is": "amorphous HfO₂ with 6.7 OH per nm²", "note": "This is one patch of 1.2 nm² of one glass, whose sites differ from each other and from other patches'.", "slab's_band_edges_from_the_vacuum_eV": {"r²SCAN+rVV10": {"highest_filled": -5.69, "lowest_empty": -1.4}, "HSE06-D3(BJ)": {"highest_filled": -6.39, "lowest_empty": -1.07}}}}, "precursor_on_the_clean_surfaces": {"Ru(0001)": {"cell": "1.01 nm², 64 atoms before the gas, 3×3 k-points and 540 eV", "doubts": ["Some of these results are doubtful; see the notes after them."], "whole_molecule": {"held_by": "2 bonds between its Hf and the face's Ru, 4 bonds between its C and the face's Ru, 1 bond between its H and the face's Ru and 1 bond between its O and the face's Ru", "shortest_distances_Å": {"its Hf to the face's Ru": 2.86, "its C to the face's Ru": 2.14, "its H to the face's Ru": 1.84}, "its_most_stretched_bond": "Hf–C, by 27%", "bader_charge_of_the_bound_molecule_e": -0.1, "binding_energy_eV": {"r²SCAN+rVV10": -2.46, "rev-vdW-DF2": -1.85, "optB88-vdW": -1.74, "spread": "0.72 eV (29%)"}, "vibrations": "calculated", "desorption": {"log10_prefactor_per_second_at_250_C": 21.5, "log10_rate_constant_per_second": {"r²SCAN+rVV10": [-8.8, -3.0, 1.0], "rev-vdW-DF2": [-1.5, 2.9, 5.9], "optB88-vdW": [-0.1, 4.0, 6.8], "spread": [8.7, 7.0, 5.8]}}}, "fastest_reaction_by_r²SCAN+rVV10_at_250_C": {"equation": "Hf(MeCp)₂Me(OMe) → C₁₄H₁₉HfO* + H*, by C–H scission", "doubts": ["Some of these results are doubtful; see the notes after them."], "sort": "scission of one of its C–H bonds", "lengths_at_its_top_Å": {"C–H, parting": 1.51}, "bader_charge_of_the_gas's_atoms_at_its_end_e": -0.52, "reaction_energy_eV": {"r²SCAN+rVV10": -3.2, "rev-vdW-DF2": -2.58, "optB88-vdW": -2.44, "spread": "0.76 eV (24%)"}, "vibrations": "calculated", "log10_prefactor_per_second_at_250_C": 13.2, "notes_on_the_results": {"doubts": ["On its path the molecule comes near its periodic image, so the values include that contact."]}}, "other_reactions": [{"equation": "Hf(MeCp)₂Me(OMe) → Hf(MeCp)₂(OMe)* + Me*", "no_result": "DFT followed it, but its top, its product or its rate was unsound, so its values are left out. As calculated it wasn't clearly faster than those that are given, though it might be."}], "notes_on_the_results": {"doubts": ["The bound molecule comes within 2.8 Å of its periodic image, so its energy includes that contact.", "The bound molecule has a bond far longer than in the gas (Hf–C, by 27%), so it's only loosely called whole."]}}}, "inhibitor_on_the_clean_surfaces": {"Ru(0001)": {"cell": "1.01 nm², 64 atoms before the gas, 3×3 k-points and 510 eV", "whole_molecule": {"held_by": "2 bonds between its N and the face's Ru", "shortest_distances_Å": {"its N to the face's Ru": 2.3}, "its_most_stretched_bond": "Si–N, by 4%", "bader_charge_of_the_bound_molecule_e": 0.05, "binding_energy_eV": {"r²SCAN+rVV10": -2.08, "rev-vdW-DF2": -1.63, "optB88-vdW": -1.66, "spread": "0.45 eV (22%)"}, "vibrations": "calculated", "desorption": {"log10_prefactor_per_second_at_250_C": 20.5, "log10_rate_constant_per_second": {"r²SCAN+rVV10": [-3.6, 1.0, 4.1], "rev-vdW-DF2": [1.7, 5.3, 7.8], "optB88-vdW": [1.4, 5.0, 7.5], "spread": [5.3, 4.3, 3.7]}}}, "fastest_reaction_by_r²SCAN+rVV10_at_250_C": {"equation": "SiMe₂(NMe₂)₂ → C₆H₁₇N₂Si* + H*, by C–H scission", "doubts": ["Some of these results are doubtful; see the notes after them."], "sort": "scission of one of its C–H bonds", "lengths_at_its_top_Å": {"C–H, parting": 1.42}, "bader_charge_of_the_gas's_atoms_at_its_end_e": -0.55, "reaction_energy_eV": {"r²SCAN+rVV10": -2.75, "rev-vdW-DF2": -2.23, "optB88-vdW": -2.15, "spread": "0.60 eV (22%)"}, "vibrations": "calculated", "log10_prefactor_per_second_at_250_C": 12.3, "notes_on_the_results": {"doubts": ["Its reaction energy is that of a lower form of the product, to which no way was calculated."]}}, "other_reactions": [{"equation": "SiMe₂(NMe₂)₂ → SiMe₂(NMe₂)* + NMe₂*", "r²SCAN+rVV10": {"reaction_energy_eV": -2.41}, "notes_on_the_results": {"doubts": ["At 250 °C its product mostly falls back."]}}]}, "HfO₂": {"cell": "1.19 nm², 105 atoms before the gas, 1×1 k-points and 540 eV", "whole_molecule": {"held_by": "1 bond between its N and the face's Hf", "shortest_distances_Å": {"its N to the face's Hf": 2.64}, "its_most_stretched_bond": "Si–N, by 5%", "bader_charge_of_the_bound_molecule_e": 0.03, "binding_energy_eV": {"r²SCAN+rVV10": -1.23, "rev-vdW-DF2": -0.95, "optB88-vdW": -1.27, "HSE06-D3(BJ)": -1.35, "ωB97M-V": -1.39, "spread": "0.44 eV (36%)"}, "vibrations": "calculated", "desorption": {"log10_prefactor_per_second_at_250_C": 19.9, "log10_rate_constant_per_second": {"r²SCAN+rVV10": [6.8, 9.3, 11.0], "rev-vdW-DF2": [10.1, 12.0, "at once"], "optB88-vdW": [6.4, 9.0, 10.7], "HSE06-D3(BJ)": [5.3, 8.1, 10.0], "ωB97M-V": [5.0, 7.8, 9.7], "spread": [5.1, 4.2, null]}}}, "fastest_reaction_by_r²SCAN+rVV10_at_250_C": {"equation": "O–H* + SiMe₂(NMe₂)₂ → O–SiMe₂(NMe₂)* + HNMe₂", "sort": "exchange of its NMe₂ with the face's O–H", "lengths_at_its_top_Å": {"O–H, parting": 1.02, "H–N, forming": 1.61, "Si–O, forming": 2.42}, "reaction_energy_with_the_by_product_in_the_gas_eV": {"r²SCAN+rVV10": -1.39, "rev-vdW-DF2": -1.27, "optB88-vdW": -1.4, "HSE06-D3(BJ)": -1.47, "ωB97M-V": -1.35, "spread": "0.20 eV (14%)"}, "desorption_barrier_of_the_by_product_eV": {"r²SCAN+rVV10": 0.76, "rev-vdW-DF2": 0.74, "optB88-vdW": 0.87, "HSE06-D3(BJ)": 0.85, "ωB97M-V": 0.75, "spread": "0.13 eV (17%)"}, "vibrations": "calculated", "log10_prefactor_per_second_at_250_C": 11.0}, "other_reactions": [{"equation": "SiMe₂(NMe₂)₂ → SiMe₂(NMe₂)* + NMe₂*", "doubts": ["Some of these results are doubtful; see the notes after them."], "r²SCAN+rVV10": {"reaction_energy_eV": -0.83}, "notes_on_the_results": {"doubts": ["At 250 °C its product mostly falls back.", "Its reaction energy is that of a lower form of the product, to which no way was calculated."]}}]}}, "inhibitor_layers": {"Ru(0001)": {"form": "a layer of SiC₆H₁₇N₂ from SiMe₂(NMe₂)₂, held by C–Ru and N–Ru bonds (SiMe₂(NMe₂)₂ → SiC₆H₁₇N₂* + ½ H₂)", "molecules_in_the_cell": 3, "molecules_per_nm2": 1.9, "height_Å": 5.5, "bonds_to_the_face": {"C–Ru": {"for_each_molecule": 1.7, "mean_Å": 2.22}, "N–Ru": {"for_each_molecule": 1.3, "mean_Å": 2.29}}, "share_of_the_face_hidden_from_above": 0.93, "widest_opening_from_above_Å": 1.3, "widest_opening_with_one_missing_Å": 5.4, "energy_of_adding_the_first_eV": {"r²SCAN+rVV10": -2.2, "rev-vdW-DF2": -1.79, "optB88-vdW": -1.77, "spread": "0.43 eV (20%)"}, "loss_by_heat": {"equation": "C₆H₁₇N₂Si* → CH₂* + C₅H₁₅N₂Si*", "doubts": ["Only the scission of one of each molecule's Si–C bonds was searched. Its other bonds may part far sooner.", "Some of these results are doubtful; see the notes after them."], "reaction_energy_eV": {"r²SCAN+rVV10": -0.59, "rev-vdW-DF2": -0.53, "optB88-vdW": -0.32, "spread": "0.27 eV (46%)"}, "vibrations": "calculated and estimated", "log10_rate_of_crossing_its_top_per_molecule_per_second": {"r²SCAN+rVV10": [10.8, 11.1, 11.4], "rev-vdW-DF2": [10.8, 11.2, 11.4], "optB88-vdW": [8.9, 9.6, 10.1], "spread": [1.9, 1.6, 1.3]}, "notes_on_the_results": {"doubts": ["By r²SCAN+rVV10 at 250 °C its product mostly falls back, so its rate of crossing is an upper limit on its decomposing by this path.", "In C₆H₁₇N₂Si* → CH₂* + C₅H₁₅N₂Si* nothing was followed to the gas. Its products were reached by no joined path, and may still lie far above their lowest places. So the molecule may decompose nearly as fast as it crosses that top.", "Its reaction energy is that of a lower form of the product, to which no way was calculated."]}}, "loss_by_H₂O": {"equation": "C₆H₁₇N₂Si* + H₂O → SiMe₂(NMe₂)₂ + OH*", "doubts": ["Some of these results are doubtful; see the notes after them."], "reaction_energy_with_the_by_product_in_the_gas_eV": {"r²SCAN+rVV10": 0.78, "rev-vdW-DF2": 0.56, "optB88-vdW": 0.63, "spread": "0.22 eV (28%)"}, "vibrations": "calculated", "log10_rate_per_molecule_per_second": {"r²SCAN+rVV10": [-1.4, -0.7, -0.3], "rev-vdW-DF2": [-3.0, -2.0, -1.3], "optB88-vdW": [-2.7, -1.8, -1.1], "spread": [1.6, 1.3, 1.0]}, "notes_on_the_results": {"doubts": ["The layer is crowded, in that its weakest molecule gains 1.4 eV less than a lone one in r²SCAN+rVV10. Any one molecule's loss can relieve that, so a fast loss may only thin the layer."]}}}, "HfO₂": {"form": "a layer of SiC₄H₁₂N from SiMe₂(NMe₂)₂, held by Si–O bonds, in place of some of the face's H (SiMe₂(NMe₂)₂ + H* → SiC₄H₁₂N* + C₂H₇N)", "molecules_in_the_cell": 2, "molecules_per_nm2": 1.7, "height_Å": 3.8, "bonds_to_the_face": {"Si–O": {"for_each_molecule": 1.0, "mean_Å": 1.63}}, "hydrogen_bonds": {"the face's O–H to its N": {"for_each_molecule": 1.0, "mean_Å": 1.73}}, "share_of_the_face_hidden_from_above": 0.65, "widest_opening_from_above_Å": 3.9, "widest_opening_with_one_missing_Å": 8.4, "face's_protons_left_in_the_cell": {"O–H": 6}, "energy_of_adding_the_first_eV": {"r²SCAN+rVV10": -1.39, "rev-vdW-DF2": -1.26, "optB88-vdW": -1.4, "HSE06-D3(BJ)": -1.47, "ωB97M-V": -1.35, "spread": "0.21 eV (15%)"}, "loss_by_heat": {"equation": "C₄H₁₂NOSi* + H* → C₄H₁₃NOSi", "note": "In r²SCAN+rVV10 its top is crossed far faster than this, and the rate is set by the escape of what leaves.", "reaction_energy_with_the_by_product_adsorbed_eV": {"r²SCAN+rVV10": 0.96, "rev-vdW-DF2": 1.02, "optB88-vdW": 0.99, "HSE06-D3(BJ)": 0.99, "ωB97M-V": 0.86, "spread": "0.16 eV (17%)"}, "reaction_energy_with_the_by_product_in_the_gas_eV": {"r²SCAN+rVV10": 2.64, "rev-vdW-DF2": 2.44, "optB88-vdW": 2.71, "HSE06-D3(BJ)": 2.67, "ωB97M-V": 2.68, "spread": "0.27 eV (10%)"}, "vibrations": "calculated", "log10_rate_per_molecule_per_second": {"r²SCAN+rVV10": [-11.4, -5.6, -1.7], "rev-vdW-DF2": [-9.0, -3.6, 0.0], "optB88-vdW": [-12.2, -6.2, -2.2], "HSE06-D3(BJ)": [-11.7, -5.9, -1.9], "ωB97M-V": [-11.9, -6.0, -2.0], "spread": [3.2, 2.6, 2.2]}}, "loss_by_H₂O": {"equation": "C₄H₁₂NOSi* + H₂O → C₄H₁₃NOSi + OH*", "note": "In r²SCAN+rVV10 its top is crossed far faster than this, and the rate is set by the escape of what leaves.", "reaction_energy_with_the_by_product_adsorbed_eV": {"r²SCAN+rVV10": -0.1, "rev-vdW-DF2": -0.01, "optB88-vdW": -0.12, "HSE06-D3(BJ)": -0.01, "ωB97M-V": -0.11, "spread": "0.11 eV (110%)"}, "reaction_energy_with_the_by_product_in_the_gas_eV": {"r²SCAN+rVV10": 0.99, "rev-vdW-DF2": 0.94, "optB88-vdW": 1.13, "HSE06-D3(BJ)": 1.14, "ωB97M-V": 1.01, "spread": "0.20 eV (20%)"}, "vibrations": "calculated", "log10_rate_per_molecule_per_second": {"r²SCAN+rVV10": [-3.0, -0.9, 0.6], "rev-vdW-DF2": [-2.5, -0.4, 0.9], "optB88-vdW": [-4.8, -2.3, -0.6], "HSE06-D3(BJ)": [-4.9, -2.4, -0.7], "ωB97M-V": [-3.3, -1.1, 0.4], "spread": [2.4, 2.0, 1.6]}}}}, "precursor_on_a_full_layer": {"Ru(0001)": {"note": "These take the layer as given, though r²SCAN+rVV10 doesn't show it to stay at 150 or 250 or 350 °C.", "cell": "1.57 nm², with 178 atoms in the slab and its layer, 2×2 k-points and a cutoff of 540 eV", "whole_molecule": {"held_by": "no bond or hydrogen bond, going by distances", "shortest_distances_Å": {"its C to an inhibitor's H": 2.47}, "height_of_its_Hf_above_the_undisturbed_layer's_highest_heavy_atom_Å": 2.1, "bader_charge_of_the_bound_molecule_e": -0.01, "binding_energy_eV": {"r²SCAN+rVV10": -0.82, "rev-vdW-DF2": -0.7, "optB88-vdW": -1.01, "spread": "0.31 eV (38%)"}, "vibrations": "estimated", "desorption": {"log10_prefactor_per_second_at_250_C": 18.8, "log10_rate_constant_per_second": {"r²SCAN+rVV10": [10.3, 12.0, 13.0], "rev-vdW-DF2": [11.7, "at once", "at once"], "optB88-vdW": [8.1, 10.1, 11.5], "spread": [3.6, null, null]}}}, "fastest_reaction_by_r²SCAN+rVV10_at_250_C": {"equation": "Hf(MeCp)₂Me(OMe) → C₁₄H₁₉HfO* + H*, by C–H scission", "doubts": ["Some of these results are doubtful; see the notes after them."], "sort": "scission of one of its C–H bonds", "lengths_at_its_top_Å": {"C–H, parting": 1.52}, "reaction_energy_eV": {"r²SCAN+rVV10": 0.05, "rev-vdW-DF2": 0.44, "optB88-vdW": 0.09, "spread": "0.39 eV"}, "vibrations": "estimated", "log10_prefactor_per_second_at_250_C": 10.9, "notes_on_the_results": {"doubts": ["By r²SCAN+rVV10 at 250 °C its H could return within a second, so its rate holds only if that H is carried off.", "The search moved inhibitors by up to 2.8 Å across the face, and the energies include that. No barrier to those moves was calculated, so the layer may block more than this shows."]}}, "other_reactions": [{"equation": "Hf(MeCp)₂Me(OMe) → Hf(MeCp)₂(OMe)* + Me*", "doubts": ["Some of these results are doubtful; see the notes after them."], "r²SCAN+rVV10": {"reaction_energy_eV": 0.21}, "notes_on_the_results": {"doubts": ["At 250 °C its product mostly falls back.", "Its saddle wasn't followed down to the reactants and the products.", "Its product has a HfC₁₃H₁₇O with no bond to the face or the layer. Whether that would stay wasn't calculated.", "The search moved inhibitors by up to 4.2 Å across the face, and the energies include that. No barrier to those moves was calculated, so the layer may block more than this shows."]}}, {"equation": "[C₆H₁₇N₂Si]* + Hf(MeCp)₂Me(OMe) → Me* + [C₆H₁₇N₂Si]Hf(MeCp)₂(OMe)*, where the inhibitor's group is in square brackets", "doubts": ["Some of these results are doubtful; see the notes after them."], "r²SCAN+rVV10": {"reaction_energy_eV": 0.4}, "notes_on_the_results": {"doubts": ["At 250 °C its product mostly falls back.", "Its saddle wasn't followed down to the reactants and the products."]}}]}, "HfO₂": {"cell": "1.19 nm², with 139 atoms in the slab and its layer, 1×1 k-points and a cutoff of 540 eV", "not_searched": ["The clean face's reaction Hf(MeCp)₂Me(OMe) → Hf(MeCp)₂(OMe)* + Me* wasn't searched here."], "whole_molecule": {"held_by": "no bond or hydrogen bond, going by distances", "shortest_distances_Å": {"its H to an inhibitor's H": 1.97}, "height_of_its_Hf_above_the_undisturbed_layer's_highest_heavy_atom_Å": 0.8, "bader_charge_of_the_bound_molecule_e": 0.0, "binding_energy_eV": {"r²SCAN+rVV10": -0.7, "rev-vdW-DF2": -0.57, "optB88-vdW": -0.98, "HSE06-D3(BJ)": -0.84, "ωB97M-V": -0.86, "spread": "0.41 eV (59%)"}, "vibrations": "estimated", "desorption": {"log10_rate_constant_per_second": {"r²SCAN+rVV10": [11.7, "at once", "at once"], "rev-vdW-DF2": ["at once", "at once", "at once"], "optB88-vdW": [8.5, 10.4, 11.8], "HSE06-D3(BJ)": [10.1, 11.7, 12.9], "ωB97M-V": [9.9, 11.6, 12.7]}}}, "other_reactions": [{"equation": "O–H* + Hf(MeCp)₂Me(OMe) → O–Hf(MeCp)₂(OMe)* + CH₄", "doubts": ["Some of these results are doubtful; see the notes after them."], "notes_on_the_results": {"doubts": ["Its saddle wasn't followed down to the reactants and the products.", "The search drew one of the face's own O atoms 2.3 Å up, and the energies include that. No barrier to that was calculated.", "The search drew one of the face's own O atoms 2.2 Å up in the products, and the energies include that. No barrier to that was calculated.", "Other bonds changed too, or an inhibitor was pushed up, and the energies include that."]}}]}}, "precursor_on_a_layer_with_one_molecule_missing": {"Ru(0001)": {"note": "These take the layer as given, though r²SCAN+rVV10 doesn't show it to stay at 150 or 250 or 350 °C.", "cell": "1.57 nm², with 152 atoms in the slab and its layer, 2×2 k-points and a cutoff of 540 eV", "not_searched": ["No further reaction was searched, since in the learned potential the precursor reacts freely with the face itself."], "whole_molecule": {"held_by": "bonding of its C to the face's Ru", "shortest_distances_Å": {"its C to the face's Ru": 2.29}, "height_of_its_Hf_above_the_undisturbed_layer's_highest_heavy_atom_Å": -0.2, "bader_charge_of_the_bound_molecule_e": -0.21, "binding_energy_eV": {"r²SCAN+rVV10": -1.43, "rev-vdW-DF2": -1.14, "optB88-vdW": -1.31, "spread": "0.29 eV (20%)"}, "vibrations": "estimated", "desorption": {"log10_prefactor_per_second_at_250_C": 19.5, "log10_rate_constant_per_second": {"r²SCAN+rVV10": [3.0, 6.1, 8.3], "rev-vdW-DF2": [6.4, 8.9, 10.6], "optB88-vdW": [4.4, 7.3, 9.3], "spread": [3.4, 2.8, 2.3]}}}, "fastest_reaction_by_r²SCAN+rVV10_at_250_C": {"equation": "Hf(MeCp)₂Me(OMe) → C₁₄H₁₉HfO* + H*, by C–H scission", "doubts": ["Some of these results are doubtful; see the notes after them."], "sort": "scission of one of its C–H bonds", "lengths_at_its_top_Å": {"C–H, parting": 1.5}, "reaction_energy_eV": {"r²SCAN+rVV10": -1.71, "rev-vdW-DF2": -1.34, "optB88-vdW": -1.49, "spread": "0.37 eV (22%)"}, "vibrations": "estimated", "log10_prefactor_per_second_at_250_C": 12.4, "notes_on_the_results": {"doubts": ["By r²SCAN+rVV10 at 250 °C its H could return within a second, so its rate holds only if that H is carried off."]}}}, "HfO₂": {"cell": "1.19 nm², with 122 atoms in the slab and its layer, 1×1 k-points and a cutoff of 540 eV", "not_searched": ["The clean face's reaction Hf(MeCp)₂Me(OMe) → Hf(MeCp)₂(OMe)* + Me* wasn't searched here."], "whole_molecule": {"held_by": "hydrogen bonding of its O to the face's H", "shortest_distances_Å": {"its O to the face's H": 1.77}, "height_of_its_Hf_above_the_undisturbed_layer's_highest_heavy_atom_Å": -1.1, "bader_charge_of_the_bound_molecule_e": 0.01, "binding_energy_eV": {"r²SCAN+rVV10": -1.4, "rev-vdW-DF2": -1.23, "optB88-vdW": -1.71, "HSE06-D3(BJ)": -1.67, "ωB97M-V": -1.55, "spread": "0.48 eV (34%)"}, "vibrations": "estimated", "desorption": {"log10_prefactor_per_second_at_250_C": 18.8, "log10_rate_constant_per_second": {"r²SCAN+rVV10": [3.4, 6.4, 8.3], "rev-vdW-DF2": [5.5, 8.0, 9.7], "optB88-vdW": [-0.2, 3.4, 5.9], "HSE06-D3(BJ)": [0.2, 3.8, 6.2], "ωB97M-V": [1.6, 4.9, 7.1], "spread": [5.7, 4.6, 3.8]}}}, "fastest_reaction_by_r²SCAN+rVV10_at_250_C": {"equation": "O–H* + Hf(MeCp)₂Me(OMe) → O–Hf(MeCp)₂Me* + MeOH", "sort": "exchange of its OMe with the face's O–H", "lengths_at_its_top_Å": {"O–H, parting": 1.48, "H–O, forming": 1.04, "Hf–O, forming": 2.73}, "reaction_energy_with_the_by_product_in_the_gas_eV": {"r²SCAN+rVV10": -0.2, "rev-vdW-DF2": -0.03, "optB88-vdW": -0.39, "HSE06-D3(BJ)": -0.53, "ωB97M-V": -0.39, "spread": "0.50 eV (250%)"}, "desorption_barrier_of_the_by_product_eV": {"r²SCAN+rVV10": 0.23, "rev-vdW-DF2": 0.07, "optB88-vdW": 0.28, "HSE06-D3(BJ)": 0.19, "ωB97M-V": 0.17, "spread": "0.21 eV (91%)"}, "vibrations": "calculated and estimated", "log10_prefactor_per_second_at_250_C": 9.8}, "other_reactions": [{"equation": "O–H* + Hf(MeCp)₂Me(OMe) → O–Hf(MeCp)₂(OMe)* + CH₄", "doubts": ["Some of these results are doubtful; see the notes after them."], "r²SCAN+rVV10": {"reaction_energy_with_the_by_product_in_the_gas_eV": -1.82}, "notes_on_the_results": {"doubts": ["Other bonds changed too, or an inhibitor was pushed up, and the energies include that."]}}, {"equation": "O–[C₄H₁₂NSi]* + Hf(MeCp)₂Me(OMe) → O–Hf(MeCp)₂(OMe)* + [C₄H₁₂NSi]Me, where the inhibitor's group is in square brackets", "doubts": ["Some of these results are doubtful; see the notes after them."], "r²SCAN+rVV10": {"reaction_energy_with_the_by_product_in_the_gas_eV": -0.31}, "notes_on_the_results": {"doubts": ["Its saddle wasn't followed down to the reactants and the products.", "Other bonds changed too, or an inhibitor was pushed up, and the energies include that."]}}]}}, "comparison": {"about": "These are calculated steps on ideal slabs, and no forecast of whether or where a film grows, even where the methods agree. A rule that we built on such steps called 22 of 50 published cases of selective deposition rightly (44%), where always saying “no selectivity” gets 25. What follows comes from the same states as the rates above. The precursor's uptake is how often an empty site gains it for at least a second. Where the bound molecule stays that long, every collision is assumed to count, less any that a calculated saddle before that state turns back. Otherwise it's the collisions times the chance of its likeliest reaction that leaves its central atom there. It has a range where a product can fall back or carry that atom off, or where the whole molecule, if it ignored its neighbours, would fill most sites but leaves within a second, as the further step that uses that state up takes a second or no time. Where r²SCAN+rVV10 has a by-product leave within that second, its calculated exit is the further step, and gives no range. By our own criterion the inhibitor stays where a lone molecule takes the layer's form within 100 s at 100 Pa, and then can't return to the gas within a second. A form that loses an H to a metal, or an acidic one to a bare metallic nitride's N or a metal's adsorbed O (whose hop to the metal is assumed), stays instead unless it's over 0.2 eV uphill in free energy, with that H adsorbed or gone as H₂ at 0.1 Pa, and always where we lack the H's energy. The layer is then taken to be complete, unless heat removes one of its molecules, or takes one over the top of a scission on a metal (other than a β hydrogen's), within a second, which may only thin it, and the precursor then has no rate. Nor has it where a form that wouldn't last crosses such a top, or loses one of two fragments other than H, sooner than it returns to the gas. Otherwise, where no form stays the surface is taken to be clean, though a few molecules may still break there, and where only another form does, whose layer wasn't calculated, the precursor has no rate. A layer is full by our own cut-off on what a further molecule gains, and a missing molecule's site is as it was before the inhibitor came. Further bonds, cross-links and reactions of a molecule's leftover ligands are left out, and only a few sorts of loss were searched. A form that has given off a by-product is assumed not to return, though on a hydroxylated oxide it might, by taking a neighbouring OH's proton.", "the_inhibitor's_fate": {"Ru(0001)": {"note": "These leave out a possible way of decomposing, which wasn't searched.", "r²SCAN+rVV10": ["thins or decomposes", "thins or decomposes", "thins or decomposes"], "rev-vdW-DF2": ["thins or decomposes", "thins or decomposes", "thins or decomposes"], "optB88-vdW": ["thins or decomposes", "thins or decomposes", "thins or decomposes"]}, "HfO₂": {"r²SCAN+rVV10": ["stays", "stays", "stays"], "rev-vdW-DF2": ["stays", "stays", "stays"], "optB88-vdW": ["stays", "stays", "stays"], "HSE06-D3(BJ)": ["stays", "stays", "stays"], "ωB97M-V": ["stays", "stays", "stays"]}}, "log10_of_the_precursor's_uptake_on_Ru(0001)_over_that_on_HfO₂": {"without the inhibitor": {"r²SCAN+rVV10": ["0.0 to 1.3", 2.6, 3.3], "rev-vdW-DF2": [3.9, 4.4, 4.9], "optB88-vdW": ["0.0 to 1.1", "0.0 to 2.1", 2.8], "spread": [3.9, 4.4, 2.1]}}, "at_250_C": {"the inhibitor": "By r²SCAN+rVV10, on Ru(0001) the inhibitor thins or decomposes, and on HfO₂ it stays. On Ru(0001) heat breaks up a better-held molecule of the layer in very roughly 10^-11 s (C₆H₁₇N₂Si* → CH₂* + C₅H₁₅N₂Si*, -0.6 eV), though its fragments may rejoin. What that leaves can differ from the calculated gap. On Ru(0001) H₂O removes a better-held molecule of the layer in about 10^1 s (C₆H₁₇N₂Si* + H₂O → SiMe₂(NMe₂)₂ + OH*, +0.8 eV), which may only thin it, as it's crowded. What that leaves can differ from the calculated gap. On HfO₂ H₂O removes a better-held molecule of the layer in about 10^1 s (C₄H₁₂NOSi* + H₂O → C₄H₁₃NOSi + OH*, +1.0 eV). What that leaves can differ from the calculated gap. On HfO₂ one more molecule would still lower the free energy, by about 0.7 eV, so a real layer may be denser, and may block better. On HfO₂ each of its molecules keeps a reactive group on its Si, whose further reactions are left out. The film's own surface is like HfO₂, so in this model further doses of the inhibitor would fare on the film as they do there.", "without the inhibitor": "By r²SCAN+rVV10, on Ru(0001) the precursor binds by 2.5 eV and stays, and is assumed to be taken up at every collision, which is an upper limit, as any barrier on its way in is left out. On Ru(0001) its bound state already has a bond far longer than in the gas, and so is partly reacted. On HfO₂ the precursor is taken up by reacting (O–H* + Hf(MeCp)₂Me(OMe) → O–Hf(MeCp)₂Me* + MeOH), at about 10^1 s⁻¹. On HfO₂ that reaction may have an easier way than the one that is given, so the rate may be too low. Its calculated uptake is at least tenfold faster on Ru(0001) by r²SCAN+rVV10 and rev-vdW-DF2, but left undecided between the two by optB88-vdW. It's over 1 s⁻¹ on both by r²SCAN+rVV10 and optB88-vdW."}}, "run_times": {"about": "Measured hours of all the calculations that this pair draws on, most of which other records share. A card is a GPU.", "programs": ["dft", "dft", "PET-MAD-S 1.6.0", "dft-python", "simple-dftd3 1.7"], "r²SCAN+rVV10": {"core_hours": 2405.09}, "rev-vdW-DF2": {"core_hours": 258.61}, "optB88-vdW": {"core_hours": 224.8}, "HSE06-D3(BJ)": {"core_hours": 166.01, "card_hours": 0.31}, "ωB97M-V": {"core_hours": 458.22, "card_hours": 0.63}, "searches, and other runs": {"core_hours": 853.13, "card_hours": 0.41}}}